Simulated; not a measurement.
{"formula": "TiV2Ru5B2", "space_group": "P4/mbm", "property": "Bader charges", "method": {"name": "r²SCAN, with Bader's analysis of the density", "program": "our DFT code", "known_error": "In our tests on over 100 crystals, our DFT code's and VASP's mean charges of an element differed by 0.01 e in the median, and by about 0.3 e at most, in perchlorates, where our DFT code's match a calculation with all the electrons."}, "notes": ["Sites are numbered by element in the order of the structure's list, and are given only where an element's atoms differ by 0.05 e or more.", "A Bader charge is not an oxidation state: in a salt it's usually smaller, and in an alloy it also counts how the atoms share the space.", "Our own script averages the atoms' charges, and gives any maximum of the density on a bond between two like atoms of a non-metal or metalloid to those atoms.", "Electrons between the atoms, as in an electride, count as an atom's unless the density has a maximum there.", "The remaining notes are on the crystal's structure and ground state.", "r²SCAN can give a metal moments that are too large, or that the real one lacks, and can choose the wrong order."], "caution": "The crystal's structure or ground state is in some doubt; see the notes after the results.", "structure": {"cell": {"a": 9.144, "c": 2.94}, "sites": [["Ti", "2a", 0, 0, 0], ["V", "4g", 0.177, 0.677, 0], ["Ru", "2c", 0, 0.5, 0.5], ["Ru", "8j", 0.0744, 0.2139, 0.5], ["B", "4g", 0.376, 0.876, 0]], "relaxed_in": "r²SCAN", "starting_structure": "a calculated one from the Alexandria database"}, "values": {"mean_charges_e": {"Ti": 1.39, "V": 1.24, "Ru": -0.7, "B": -0.19}, "charges_of_unlike_sites_e": {"Ru1": -0.47, "Ru2": -0.75}, "mean_basin_volumes_Å3": {"Ti": 8.5, "V": 10.1, "Ru": 16.1, "B": 6.9}}, "ground_state": {"method": "r²SCAN", "program": "our DFT code", "energy_above_hull_meV_per_atom": 80, "magnetic_order": "antiferromagnetic", "kind_of_order_is_decided_in_this_method": false}, "notes_on_the_results": {"notes": ["The remaining notes are on the crystal's structure and ground state.", "The magnetic order is undecided, since the lowest states are too close to rank with confidence."]}, "run_times": {"this_property": ["Our DFT code, r²SCAN single point with Bader charges (20 atoms, 352 k-points, spin-polarised): 2.2 min on 16 vCPUs (Intel Xeon)."]}}